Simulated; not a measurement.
{"formula": "CaZn3O4", "space_group": "Amm2", "property": "Raman spectrum", "method": {"name": "harmonic modes at Γ, from force constants, Born charges and Raman tensors by perturbation theory in r²SCAN, with Placzek's formula for a powder's areas at 532 nm and 300 K, off resonance", "program": "The DFT code, with our own scripts for the modes, their symmetries and their areas", "known_error": "In our tests on 40 insulators, half of 110 measured Raman lines were met within 1.4%, and nine in ten within 7%; none of those crystals had an imaginary mode at Γ."}, "notes": ["Strongest means of largest area. Widths aren't calculated, and a narrow line may stand taller.", "A mode whose frequency is imaginary or zero has no Raman strength.", "Only a few kinds of bond are examined in naming a mode's motion, so it may also stretch others.", "A negative frequency is an imaginary one.", "Stability away from Γ wasn't calculated.", "The remaining notes are on the crystal's structure and ground state.", "The gap of an oxide of Zn, Cd, In or tetravalent Sn in r²SCAN is often half the real one."], "caution": "Some of these results are doubtful; see the notes after them.", "values": {"lines_allowed_by_symmetry": 21, "strongest_line_cm-1": null, "strongest_line_percent_of_area": null, "strongest_line_efficiency_1e-9_per_cm_per_sr": null, "total_efficiency_1e-9_per_cm_per_sr": null, "lines": [{"frequency_cm-1": -49, "symmetry": "B2", "area_percent_of_strongest": null, "kinetic_energy_and_motion": "O 51%, Zn 47%"}, {"frequency_cm-1": 59, "symmetry": "B2", "area_percent_of_strongest": null, "kinetic_energy_and_motion": "Zn 75%, O 18%"}, {"frequency_cm-1": 90, "symmetry": "A2", "area_percent_of_strongest": null, "kinetic_energy_and_motion": "Zn 84%, O 16%"}, {"frequency_cm-1": 106, "symmetry": "A1", "area_percent_of_strongest": null, "kinetic_energy_and_motion": "Zn 71%, Ca 21%"}, {"frequency_cm-1": 109, "symmetry": "B1", "area_percent_of_strongest": null, "kinetic_energy_and_motion": "Zn 70%, Ca 20%"}, {"frequency_cm-1": 146, "symmetry": "B1", "area_percent_of_strongest": null, "kinetic_energy_and_motion": "Ca 42%, Zn 42%, O 16%"}, {"frequency_cm-1": 210, "symmetry": "A1", "area_percent_of_strongest": null, "kinetic_energy_and_motion": "Zn 92%"}, {"frequency_cm-1": 219, "symmetry": "B2", "area_percent_of_strongest": null, "kinetic_energy_and_motion": "Zn 51%, O 48%"}, {"frequency_cm-1": 294, "symmetry": "A1", "area_percent_of_strongest": null, "kinetic_energy_and_motion": "Ca 57%, Zn 23%, O 21%"}, {"frequency_cm-1": 304, "symmetry": "B2", "area_percent_of_strongest": null, "kinetic_energy_and_motion": "Ca 46%, Zn 40%"}, {"frequency_cm-1": 333, "symmetry": "B1", "area_percent_of_strongest": null, "kinetic_energy_and_motion": "O 89%; stretches Zn–O"}, {"frequency_cm-1": 340, "symmetry": "A1", "area_percent_of_strongest": null, "kinetic_energy_and_motion": "O 62%, Zn 34%; stretches Zn–O"}, {"frequency_cm-1": 379, "symmetry": "B2", "area_percent_of_strongest": null, "kinetic_energy_and_motion": "O 70%, Ca 20%"}, {"frequency_cm-1": 395, "symmetry": "A1", "area_percent_of_strongest": null, "kinetic_energy_and_motion": "O 90%"}, {"frequency_cm-1": 401, "symmetry": "B1", "area_percent_of_strongest": null, "kinetic_energy_and_motion": "O 77%, Ca 21%"}, {"frequency_cm-1": 453, "symmetry": "A2", "area_percent_of_strongest": null, "kinetic_energy_and_motion": "O 84%, Zn 16%; stretches Zn–O"}, {"frequency_cm-1": 469, "symmetry": "B1", "area_percent_of_strongest": null, "kinetic_energy_and_motion": "O 87%; stretches Zn–O"}, {"frequency_cm-1": 495, "symmetry": "B2", "area_percent_of_strongest": null, "kinetic_energy_and_motion": "O 86%; stretches Zn–O"}, {"frequency_cm-1": 539, "symmetry": "A1", "area_percent_of_strongest": null, "kinetic_energy_and_motion": "O 94%; stretches Zn–O"}, {"frequency_cm-1": 540, "symmetry": "B2", "area_percent_of_strongest": null, "kinetic_energy_and_motion": "O 93%; stretches Zn–O"}, {"frequency_cm-1": 577, "symmetry": "A1", "area_percent_of_strongest": null, "kinetic_energy_and_motion": "O 96%; stretches Zn–O"}], "optical_modes_by_where_symmetry_allows_them": {"Raman": "2A2", "Raman and infrared": "7A1 + 5B1 + 7B2"}, "mean_electronic_permittivity": 4.17}, "structure": {"cell": {"a": 3.318, "b": 7.494, "c": 8.043}, "sites": [["Ca", "2a", 0, 0, 0], ["Zn", "2a", 0, 0, 0.3939], ["Zn", "4e", 0.5, 0.202, 0.6757], ["O", "2b", 0.5, 0, 0.2429], ["O", "2b", 0.5, 0, 0.8198], ["O", "4d", 0, 0.2042, 0.5461]], "relaxed_in": "r²SCAN", "starting_structure": "a calculated one from the Alexandria database"}, "ground_state": {"method": "r²SCAN", "program": "dft", "energy_above_hull_meV_per_atom": 97, "magnetic_order": "none"}, "notes_on_the_results": {"notes": ["By the unsettled areas, the line of largest area above 50 cm⁻¹, at 210 cm⁻¹ and of symmetry A1, has an efficiency of 90.3 × 10⁻⁹ per cm and steradian, and 34% of the area of all the transverse lines above 50 cm⁻¹. Together, they have 269 × 10⁻⁹ per cm and steradian.", "The line at 106 cm⁻¹ is 68% as strong as the strongest, so the calculation's error could make them change places.", "No strongest line or area counts as a value, since the structure is unstable as calculated.", "In the vibration at 210 cm⁻¹, with the largest move of an atom taken as 0.1 Å, the first-order changes of length include −0.02 to +0.04 Å for Zn–O (1.91 to 2.06 Å long, and changing most at 1.96) and −0.05 to +0.03 Å for Ca–O (2.20 to 2.56 Å long, and changing most at 2.56).", "For the three strongest lines by the unsettled areas, the sites with at least 15% of the kinetic energy are: Zn1 (52%) and Zn2 (39%) in the A1 line at 210 cm⁻¹; Zn2 (63%) and Ca (21%) in the A1 line at 106 cm⁻¹; Zn2 (67%) in the B2 line at 59 cm⁻¹. An element's sites are numbered in the structure's order.", "With a least direct gap of only 1.71 eV in r²SCAN, the Raman strengths are rough, and in our test a gap of 1.2 eV gave ZnO the wrong strongest line. They grow fast as a gap narrows, so any error in the gap shows in them, and a laser of 2.33 eV that is near the real gap, or above it, gives other strengths, by resonance.", "An imaginary frequency means that in r²SCAN the crystal would distort along that vibration. Moving the atoms along the vibration at 49i cm⁻¹ would lower the space group to Pm.", "Polar modes are given at their transverse frequencies, with only the Raman area that is scattered within about 15 cm⁻¹ of those. Their longitudinal and oblique waves scatter at other frequencies, up to 623 cm⁻¹, and are left out of the lines, the total and the shares."]}, "run_times": {"this_property": ["r²SCAN DFPT Γ-point phonons, permittivity and Born charges with their ground state (8 atoms, 144 k-points, further k-points of its own for the field's response): 53 s on 16 vCPUs (Intel Xeon).", "r²SCAN DFPT Raman tensors and χ⁽²⁾ with their ground state (8 atoms, 175 k-points, 832-point k-mesh for the density and further k-points of its own for the field's response): 5.9 min on 16 vCPUs (Intel Xeon).", "Together these used 1.8 vCPU-hours."]}}